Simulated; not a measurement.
{"formula": "Ho4Ni13C4", "space_group": "Cmmm", "property": "plasma frequency and Fermi velocity", "method": {"name": "r²SCAN", "program": "Our DFT code and BoltzTraP2 26.3.1", "known_error": "In our tests on 28 metals, its plasma frequencies missed the measured ones by 13% in the median and were mostly too high, most of all in the magnets Fe and FeSn, at 1.7 and 2.6 times the measured."}, "notes": ["BoltzTraP2 interpolated the bands from 2333 irreducible k-points. The sums over the Fermi surface are at 300 K, without spin–orbit coupling. The plasma frequency is Drude's, unscreened. All electrons are taken to have one mean free path λ, which isn't calculated. Correlations that make electrons heavier are left out.", "The remaining notes are on the crystal's structure and ground state.", "Ho is calculated as trivalent, with its 4f electrons held in the core, so their moment and levels are left out. Its PAW file is pslibrary's, regenerated with an added f projector that was set by agreement with VASP."], "structure": {"cell": {"a": 11.608, "b": 11.856, "c": 3.82}, "sites": [["Ho", "4g", 0.1524, 0, 0], ["Ho", "4i", 0, 0.3125, 0], ["Ni", "2c", 0.5, 0, 0.5], ["Ni", "4e", 0.25, 0.25, 0], ["Ni", "4g", 0.377, 0, 0], ["Ni", "8q", 0.1075, 0.1773, 0.5], ["Ni", "8q", 0.1823, 0.3919, 0.5], ["C", "4f", 0.25, 0.25, 0.5], ["C", "4j", 0, 0.0572, 0.5]], "relaxed_in": "r²SCAN", "starting_structure": "a calculated one from the Materials Project"}, "values": {"plasma_frequency_eV": 2.05, "rms_fermi_velocity_1e5_m_per_s": 2.02, "resistivity_times_mean_free_path_1e-16_ohm_m2": 26.4, "lowest_plasma_frequency_eV": 1.83, "highest_plasma_frequency_eV": 2.15, "resistivity_times_mean_free_path_along_best_axis_1e-16_ohm_m2": 24.2, "resistivity_times_mean_free_path_along_worst_axis_1e-16_ohm_m2": 29.9}, "ground_state": {"method": "r²SCAN", "program": "our DFT code", "energy_above_hull_meV_per_atom": 0, "magnetic_order_without_4f_moments": "none"}, "notes_on_the_results": {"notes": ["The plasma frequency is 2.15 eV along b, 2.14 along a and 1.83 along c, with a root mean square of 2.05. On their own k-mesh, these sums have 0.49 states per eV and atom at the Fermi level.", "The resistivity times λ is 24.2 × 10⁻¹⁶ Ω m² along a, 25.7 along b and 29.9 along c, with a harmonic mean of 26.4."]}, "run_times": {"this_property": ["Our DFT code, r²SCAN single point with band energies, 13 runs (21 atoms, 160 k-points): from 21 s (bands at 59 k-points) to 77 s (bands at 584 k-points) on 16 vCPUs (AMD EPYC), summing to 11 min.", "BoltzTraP2, band interpolation and Boltzmann transport, 5 runs (21 atoms): from 3 s (9 bands, 59 irreducible k-points) to 33 s (10 bands, 2,333 irreducible k-points) on 4 vCPUs (AMD EPYC), summing to 50 s.", "Together these used 2.9 vCPU-hours."]}}